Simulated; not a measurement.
{"formula": "YPt", "space_group": "Pnma", "property": "relaxed structure and ground state", "method": {"name": "rev-vdW-DF2", "program": "VASP 6.6.1", "in_general": "The crystal is relaxed with density functional theory in VASP, a plane-wave PAW code, using rev-vdW-DF2, a nonlocal van der Waals functional, with spin. DFT starts from a learned potential's guess (PET-MAD or PET-OMat) where that lies near the starting structure, and from the starting structure too where the guess goes far. A few collinear magnetic orders are tried wherever a moment survives, and the relaxation keeps the starting symmetry unless such an order lowers it. All this is at 0 K, for perfectly ordered crystals, without zero-point energy, spin–orbit coupling or a Hubbard U. VASP gives the energies, forces and stresses, and our own optimiser moves the atoms and the cell, with the stress corrected for the finite cutoff."}, "structure": {"cell": {"a": 7.002, "b": 4.502, "c": 5.548}, "sites": [["Y", "4c", 0.183, 0.25, 0.1403], ["Pt", "4c", 0.0435, 0.25, 0.6553]], "relaxed_in": "rev-vdW-DF2", "starting_structure": "a calculated one from the Materials Project", "before_relaxation": {"space_group": "Pnma", "cell": {"a": 7.046, "b": 4.514, "c": 5.552}, "sites": [["Y", "4c", 0.182, 0.25, 0.1396], ["Pt", "4c", 0.0428, 0.25, 0.6529]]}}, "values": {"volume_Å3_per_atom": 21.86, "density_g_per_cm3": 10.79, "formation_energy_eV_per_atom": -1.301, "band_gap_eV": 0.0, "magnetic_order": "none"}, "notes_on_the_results": {"notes": ["Relaxed YPt: space group Pnma, 8 atoms in the primitive cell, 21.86 Å³ per atom, 10.79 g/cm³", "Neighbours: Y has 7 Pt at 2.86 to 3.02 Å and 8 Y (4 at 3.69, 2 at 3.71 and 2 at 3.75 Å). Pt has 7 Y at 2.86 to 3.02 Å and 2 Pt at 2.90 Å.", "Formation energy: −1.301 eV per atom, from hcp Y (space group P6_3/mmc) and fcc Pt (space group Fm-3m).", "Magnetism: no moments. No lower state came from starting with parallel or opposed spins.", "Band gap (rev-vdW-DF2): none, so it is a metal. The density of states at the Fermi level, averaged over about 0.1 eV, is 0.59 per eV per atom."]}, "run_times": {"this_calculation": ["VASP, rev-vdW-DF2 single point, 9 runs (8 atoms): from 95 s (120 k-points, spin-polarised, light settings) to 6.1 min (36 k-points, spin-polarised, light settings) on 16 vCPUs, summing to 24 min.", "The learned potential PET-OMat, finite-difference Hessian to precondition DFT's relaxation, 2 runs (8 atoms): 9 to 10 s each on 4 vCPUs (AMD EPYC).", "VASP, rev-vdW-DF2 relaxation, 2 runs (8 atoms): 9.1 min (120 k-points, 8 steps) and 17 min (240 k-points, 9 steps) on 16 vCPUs.", "VASP, rev-vdW-DF2 single point with band energies (8 atoms, 240 k-points, bands at 150 k-points): 4.2 min on 16 vCPUs (Intel Xeon).", "Together these used 14 vCPU-hours."]}}